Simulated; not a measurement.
{"formula": "KAuF6", "space_group": "R-3m", "property": "Seebeck coefficient against doping and temperature", "of": {"carriers": "electrons"}, "method": {"name": "Boltzmann equation at a constant relaxation time, on HSE06's bands with spin–orbit coupling, as our own script fitted them to its levels and r²SCAN's", "program": "The DFT code and BoltzTraP2 26.3.1", "known_error": "In our only tests with gaps over 1 eV in r²SCAN, on three oxides and TiCoSb, whose gaps reach 2.2 eV, it fell short of all 14 measured coefficients, typically by a third."}, "notes": ["BoltzTraP2 interpolated the bands from 149 k-points that symmetry leaves distinct, and misses further points near the edges by about 1 meV.", "Each mass is that of one parabolic band with as many electrons and the same conductivity or Seebeck coefficient.", "The values without an axis are for grains of all orientations side by side.", "While one sign of carrier conducts, the coefficient depends on how the relaxation time changes with energy, and not on its length. The second set of values has scattering in proportion to the density of states, which in doped crystals missed measurements by more, nearly always falling short, and sometimes had the wrong sign.", "Doping only moves the Fermi level in the static crystal's bands, which is crude at 10²¹ per cm³. Phonon drag and polarons are left out, and whether the crystal can be so doped or so heated isn't calculated.", "The remaining notes are on the crystal's structure and ground state.", "A real form can lie above another if it is made at high pressure or temperature. DFT can also misrank two forms, as r²SCAN puts rutile above anatase, and hcp Co above bcc.", "In our tests on compounds of Rh, Ir, Pd, Pt or Au with oxygen or a halogen, the gap in r²SCAN was typically 30 to 50% narrower than HSE06's, which may itself be too wide."], "caution": "Some of these results are doubtful; see the notes after them.", "structure": {"cell": {"a": 7.596, "c": 7.254}, "sites": [["K", "3a", 0, 0, 0], ["Au", "3b", 0, 0, 0.5], ["F", "18h", 0.1157, 0.8843, 0.659]], "relaxed_in": "r²SCAN", "starting_structure": "a measured one from the Crystallography Open Database"}, "values": {"net_doping_per_cm3": [1e+18, 1e+19, 1e+20, 1e+21], "seebeck_coefficient_microvolt_per_K": {"300 K": [-806, -608, -410, -216], "600 K": [-856, -657, -459, -259], "900 K": [-873, -674, -476, -276]}, "seebeck_coefficient_with_scattering_by_density_of_states_microvolt_per_K": {"300 K": [-748, -550, -356, -184], "600 K": [-844, -645, -447, -253], "900 K": [-868, -670, -472, -273]}, "seebeck_coefficient_by_axis_microvolt_per_K": {"a": {"300 K": [-812, -614, -416, -222], "600 K": [-859, -661, -462, -263], "900 K": [-875, -676, -478, -278]}, "c": {"300 K": [-801, -603, -405, -211], "600 K": [-853, -654, -456, -257], "900 K": [-871, -673, -474, -274]}}, "conductivity_over_relaxation_time_1e18_per_ohm_m_s": {"300 K": [0.0073, 0.073, 0.73, 7.2], "600 K": [0.0064, 0.064, 0.64, 6.2], "900 K": [0.0054, 0.054, 0.54, 5.3]}, "conductivity_over_relaxation_time_by_axis_1e18_per_ohm_m_s": {"a": {"300 K": [0.0047, 0.047, 0.47, 4.7], "600 K": [0.0043, 0.043, 0.43, 4.2], "900 K": [0.0037, 0.037, 0.37, 3.6]}, "c": {"300 K": [0.012, 0.12, 1.2, 12], "600 K": [0.011, 0.11, 1.0, 10], "900 K": [0.0089, 0.089, 0.89, 8.7]}}, "fermi_level_above_the_conduction_band_bottom_eV": {"300 K": [-0.17, -0.11, -0.05, 0.02], "600 K": [-0.4, -0.28, -0.16, -0.04], "900 K": [-0.64, -0.46, -0.29, -0.1]}, "conductivity_mass_in_electron_masses": {"300 K": [3.9, 3.9, 3.9, 3.9], "600 K": [4.4, 4.4, 4.4, 4.5], "900 K": [5.2, 5.2, 5.2, 5.3]}, "seebeck_mass_in_electron_masses": {"300 K": [11, 11, 11, 11], "600 K": [8.3, 8.3, 8.2, 7.9], "900 K": [6.3, 6.3, 6.3, 6.0]}, "highest_power_factor_over_relaxation_time_1e10_W_per_m_K2_s": {"300 K": 33, "600 K": 42, "900 K": 40}, "doping_at_that_power_factor_per_cm3": {"300 K": 1e+21, "600 K": 1e+21, "900 K": 1e+21}, "seebeck_coefficient_at_that_power_factor_microvolt_per_K": {"300 K": -216, "600 K": -259, "900 K": -276}, "gap_of_these_bands_eV": 4.34}, "ground_state": {"method": "r²SCAN", "program": "dft", "energy_above_hull_meV_per_atom": 6, "magnetic_order": "none"}, "notes_on_the_results": {"notes": ["The bands are r²SCAN's, corrected by a fit to HSE06's own levels at 50 k-points. Near the edges the fit misses a point that is left out of it by about 1 meV, on average.", "The bands have a gap of 4.34 eV, against a gap of 2.69 eV in r²SCAN with spin–orbit coupling.", "Within 0.3 eV of their bottom, the conduction bands have minima at the zone-boundary point k = (0, 1, 0.5) (one valley), at the zone-boundary point k = (0, 1, 0.5) (one valley, 0.02 eV higher), at Γ (one valley, 0.05 eV higher) and at Γ (one valley, 0.14 eV higher). Here k is in the reciprocal axes of the conventional cell. Valleys with a barrier of under 15 meV between them count as one.", "The highest power factor is sought among the dopings of 10¹⁷ to 10²¹ per cm³ that give the coefficient the carriers' own sign, and leave the Fermi level within 0.5 eV of the gap. At 300, 600 and 900 K it is still rising at one of those limits.", "The remaining notes are on the crystal's structure and ground state.", "The crystal lies 6 meV per atom above another structure of this formula, one from our own calculations in space group R-3."]}, "run_times": {"this_property": ["r²SCAN+SOC single point with band energies, 2 runs (8 atoms, 100 k-points): 7 s (bands at 40 k-points) and 14 s (bands at 125 k-points) on 16 vCPUs (AMD EPYC).", "r²SCAN+SOC single point with band energies, 2 runs (8 atoms, 100 k-points): 12 s (bands at 12 k-points) and 32 s (bands at 16 k-points) on 4 vCPUs (Intel Xeon).", "Gaussian-process model of a hybrid's correction to the bands, 3 runs: 1 to 2 s each on 4 vCPUs (AMD EPYC), summing to 4 s.", "HSE06+SOC single point with band energies, 2 runs (8 atoms, 54 k-points, light settings): 51 s (bands at 17 k-points) and 56 s (bands at 21 k-points) on 16 vCPUs (AMD EPYC).", "BoltzTraP2, band interpolation and Boltzmann transport (8 atoms, 8 bands, 149 irreducible k-points): 5 s on 4 vCPUs (AMD EPYC).", "BoltzTraP2, band interpolation and search for valleys (8 atoms, 8 bands, 149 irreducible k-points): 2 s on 4 vCPUs (AMD EPYC).", "Together these used 38 vCPU-minutes."]}}